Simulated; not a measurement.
{"series": "recombinative desorption, as the crystal changes (reaction: F* + H* → HF(g); face: (001)-2×1; cover of the other sites: none; site: facing atoms of two dimer rows)", "what_changes": "the crystal", "about": "These values are gathered from the members' own records, and the series may have further members that aren't given here. A pair of members is compared in the methods that have both. The methods disagree on it if two put it in opposite orders, each by more than any stated margin, and it's otherwise too close to tell if one is within that margin. Signs are counted likewise. A percentage is null where the mean size is within the margin. Agreement between methods doesn't show that they're right.", "quantities": [{"quantity": "the barrier from the lowest earlier minimum on the surface to the saddle, in eV", "methods_and_checks": ["Plane-wave PAW DFT on slabs in the DFT code, with no zero-point terms. A learned potential proposed the structures, r²SCAN+rVV10 converged them, and any other method is a single point on those. This sort of step missed our check against measurements. Against 6 measured barriers to the desorption of H₂ from Si, Ge and diamond, and of HCl and HBr from Ge, with zero-point terms added and the lowest of our mechanisms for each, r²SCAN+rVV10 was off by 0.33 eV on average (15% of their mean size), and too high in 4. On the same structures the error was 0.34 eV (15%) in HSE06-D3(BJ), 0.43 eV (19%) in rev-vdW-DF2, 0.49 eV (21%) in RPBE. Of 8 differences over 0.3 eV between those cases, r²SCAN+rVV10 had the right sign in 8, and was off by 0.63 eV (39%) on average. Most of the references rest on desorption peaks with an assumed prefactor, and are uncertain by about 15%. The largest misses, on diamond, are each for one mechanism. RPBE has no dispersion term, so can put a state that dispersion binds, as it does a large adsorbed molecule, far too high. The methods' agreement is therefore also counted without it."], "members": [{"member": "Ge, at facing atoms of two dimer rows (Ge–F and Ge–H)", "r²SCAN+rVV10": 1.79, "HSE06-D3(BJ)": 1.82, "rev-vdW-DF2": 1.44, "RPBE": 1.52}, {"member": "Si, at facing atoms of two dimer rows (Si–F and Si–H)", "note": "Its own record lists a doubt.", "r²SCAN+rVV10": 3.07, "HSE06-D3(BJ)": 2.98, "rev-vdW-DF2": 2.52, "RPBE": 2.61}], "agreement": {"margin": 0.03, "all methods but RPBE": {"on_each_member's_sign": {"agree": 2, "disagree": 0}, "on_each_pair's_order": {"agree": 1, "disagree": 0}}, "all methods": {"on_each_member's_sign": {"agree": 2, "disagree": 0}, "on_each_pair's_order": {"agree": 1, "disagree": 0}}, "HSE06-D3(BJ) against r²SCAN+rVV10": {"on_each_member's_sign": {"agree": 2, "disagree": 0}, "on_each_pair's_order": {"agree": 1, "disagree": 0}, "mean_difference": -0.03, "mean_absolute_difference_as_percent_of_the_mean_size": 2.5, "mean_absolute_difference_in_changes_between_members_as_percent_of_their_mean_size": 9.4}, "rev-vdW-DF2 against r²SCAN+rVV10": {"on_each_member's_sign": {"agree": 2, "disagree": 0}, "on_each_pair's_order": {"agree": 1, "disagree": 0}, "mean_difference": -0.45, "mean_absolute_difference_as_percent_of_the_mean_size": 18.5, "mean_absolute_difference_in_changes_between_members_as_percent_of_their_mean_size": 15.6}, "RPBE against r²SCAN+rVV10": {"on_each_member's_sign": {"agree": 2, "disagree": 0}, "on_each_pair's_order": {"agree": 1, "disagree": 0}, "mean_difference": -0.365, "mean_absolute_difference_as_percent_of_the_mean_size": 15.0, "mean_absolute_difference_in_changes_between_members_as_percent_of_their_mean_size": 14.8}}}, {"quantity": "the largest rise on the whole way from the reactants to the products, any desorption included, in eV", "methods_and_checks": ["Plane-wave PAW DFT on slabs in the DFT code, with no zero-point terms. A learned potential proposed the structures, r²SCAN+rVV10 converged them, and any other method is a single point on those. This sort of step missed our check against measurements. Against 6 measured barriers to the desorption of H₂ from Si, Ge and diamond, and of HCl and HBr from Ge, with zero-point terms added and the lowest of our mechanisms for each, r²SCAN+rVV10 was off by 0.33 eV on average (15% of their mean size), and too high in 4. On the same structures the error was 0.34 eV (15%) in HSE06-D3(BJ), 0.43 eV (19%) in rev-vdW-DF2, 0.49 eV (21%) in RPBE. Of 8 differences over 0.3 eV between those cases, r²SCAN+rVV10 had the right sign in 8, and was off by 0.63 eV (39%) on average. Most of the references rest on desorption peaks with an assumed prefactor, and are uncertain by about 15%. The largest misses, on diamond, are each for one mechanism. RPBE has no dispersion term, so can put a state that dispersion binds, as it does a large adsorbed molecule, far too high. The methods' agreement is therefore also counted without it."], "members": [{"member": "Ge, at facing atoms of two dimer rows (Ge–F and Ge–H)", "r²SCAN+rVV10": 1.79, "HSE06-D3(BJ)": 1.82, "rev-vdW-DF2": 1.44, "RPBE": 1.52}, {"member": "Si, at facing atoms of two dimer rows (Si–F and Si–H)", "note": "Its own record lists a doubt.", "r²SCAN+rVV10": 3.07, "HSE06-D3(BJ)": 2.98, "rev-vdW-DF2": 2.52, "RPBE": 2.61}], "agreement": {"margin": 0.03, "all methods but RPBE": {"on_each_member's_sign": {"agree": 2, "disagree": 0}, "on_each_pair's_order": {"agree": 1, "disagree": 0}}, "all methods": {"on_each_member's_sign": {"agree": 2, "disagree": 0}, "on_each_pair's_order": {"agree": 1, "disagree": 0}}, "HSE06-D3(BJ) against r²SCAN+rVV10": {"on_each_member's_sign": {"agree": 2, "disagree": 0}, "on_each_pair's_order": {"agree": 1, "disagree": 0}, "mean_difference": -0.03, "mean_absolute_difference_as_percent_of_the_mean_size": 2.5, "mean_absolute_difference_in_changes_between_members_as_percent_of_their_mean_size": 9.4}, "rev-vdW-DF2 against r²SCAN+rVV10": {"on_each_member's_sign": {"agree": 2, "disagree": 0}, "on_each_pair's_order": {"agree": 1, "disagree": 0}, "mean_difference": -0.45, "mean_absolute_difference_as_percent_of_the_mean_size": 18.5, "mean_absolute_difference_in_changes_between_members_as_percent_of_their_mean_size": 15.6}, "RPBE against r²SCAN+rVV10": {"on_each_member's_sign": {"agree": 2, "disagree": 0}, "on_each_pair's_order": {"agree": 1, "disagree": 0}, "mean_difference": -0.365, "mean_absolute_difference_as_percent_of_the_mean_size": 15.0, "mean_absolute_difference_in_changes_between_members_as_percent_of_their_mean_size": 14.8}}}, {"quantity": "the reaction energy, in eV", "methods_and_checks": ["Plane-wave PAW DFT on slabs in the DFT code, with no zero-point terms. A learned potential proposed the structures, r²SCAN+rVV10 converged them, and any other method is a single point on those. This sort of step missed our check against measurements. Against 6 measured barriers to the desorption of H₂ from Si, Ge and diamond, and of HCl and HBr from Ge, with zero-point terms added and the lowest of our mechanisms for each, r²SCAN+rVV10 was off by 0.33 eV on average (15% of their mean size), and too high in 4. On the same structures the error was 0.34 eV (15%) in HSE06-D3(BJ), 0.43 eV (19%) in rev-vdW-DF2, 0.49 eV (21%) in RPBE. Of 8 differences over 0.3 eV between those cases, r²SCAN+rVV10 had the right sign in 8, and was off by 0.63 eV (39%) on average. Most of the references rest on desorption peaks with an assumed prefactor, and are uncertain by about 15%. The largest misses, on diamond, are each for one mechanism. RPBE has no dispersion term, so can put a state that dispersion binds, as it does a large adsorbed molecule, far too high. The methods' agreement is therefore also counted without it."], "members": [{"member": "Ge, at facing atoms of two dimer rows (Ge–F and Ge–H)", "r²SCAN+rVV10": 1.32, "HSE06-D3(BJ)": 1.08, "rev-vdW-DF2": 0.98, "RPBE": 0.74}, {"member": "Si, at facing atoms of two dimer rows (Si–F and Si–H)", "note": "Its own record lists a doubt.", "r²SCAN+rVV10": 2.93, "HSE06-D3(BJ)": 2.63, "rev-vdW-DF2": 2.42, "RPBE": 2.14}], "agreement": {"margin": 0.03, "all methods but RPBE": {"on_each_member's_sign": {"agree": 2, "disagree": 0}, "on_each_pair's_order": {"agree": 1, "disagree": 0}}, "all methods": {"on_each_member's_sign": {"agree": 2, "disagree": 0}, "on_each_pair's_order": {"agree": 1, "disagree": 0}}, "HSE06-D3(BJ) against r²SCAN+rVV10": {"on_each_member's_sign": {"agree": 2, "disagree": 0}, "on_each_pair's_order": {"agree": 1, "disagree": 0}, "mean_difference": -0.27, "mean_absolute_difference_as_percent_of_the_mean_size": 12.7, "mean_absolute_difference_in_changes_between_members_as_percent_of_their_mean_size": 3.7}, "rev-vdW-DF2 against r²SCAN+rVV10": {"on_each_member's_sign": {"agree": 2, "disagree": 0}, "on_each_pair's_order": {"agree": 1, "disagree": 0}, "mean_difference": -0.425, "mean_absolute_difference_as_percent_of_the_mean_size": 20.0, "mean_absolute_difference_in_changes_between_members_as_percent_of_their_mean_size": 10.6}, "RPBE against r²SCAN+rVV10": {"on_each_member's_sign": {"agree": 2, "disagree": 0}, "on_each_pair's_order": {"agree": 1, "disagree": 0}, "mean_difference": -0.685, "mean_absolute_difference_as_percent_of_the_mean_size": 32.2, "mean_absolute_difference_in_changes_between_members_as_percent_of_their_mean_size": 13.0}}}]}